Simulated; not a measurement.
{"formula": "LiCa2CuH6", "space_group": "Fm-3m", "property": "effective masses", "method": {"name": "r²SCAN without spin–orbit coupling or phonons, as the bare bands' conductivity masses, averaged over each edge's carriers at 300 K", "program": "The DFT code and BoltzTraP2 26.3.1"}, "notes": ["The distance to the next band is the least at one k-point, among the states within 0.1 eV of the edge."], "caution": "Some of these results are doubtful; see the notes after them.", "values": {"electron_mass_mₑ": 0.64, "electron_density_of_states_mass_mₑ": 1.3, "effective_density_of_conduction_states_at_300_K_per_cm3": 3.8e+19, "conduction_bottom_at": "X", "distance_to_the_next_conduction_band_eV": 0.62, "hole_mass_mₑ": 0.2, "hole_density_of_states_mass_mₑ": 0.43, "effective_density_of_valence_states_at_300_K_per_cm3": 7e+18, "valence_top_at": "X", "distance_to_the_next_valence_band_eV": 2.57}, "structure": {"cell": {"a": 7.218}, "sites": [["Li", "4a", 0, 0, 0], ["Ca", "8c", 0.25, 0.25, 0.25], ["Cu", "4b", 0.5, 0.5, 0.5], ["H", "24e", 0.2548, 0, 0]], "relaxed_in": "r²SCAN", "starting_structure": "a calculated one from the Open Quantum Materials Database"}, "ground_state": {"method": "r²SCAN", "program": "dft", "energy_above_hull_meV_per_atom": 48, "magnetic_order": "none"}, "notes_on_the_results": {"notes": ["The gap of these bands, 0.48 eV, is well under HSE06's with spin–orbit coupling, 1.01, so a light band's mass is probably too light.", "The remaining notes are on the crystal's structure and ground state.", "In r²SCAN, a gap as narrow as this crystal's is often half the real one, or less."], "on_the_method": {"known_error": "These bands' gap is far from HSE06's, which our tests don't cover, and a light band's mass can then be off by a factor of two or more."}}, "run_times": {"this_property": ["r²SCAN single point with band energies, 4 runs (10 atoms, 6×6×6 k-mesh): from 7 s (bands at 29 k-points) to 10 s (bands at 60 k-points) on 4 vCPUs (Intel Xeon), summing to 34 s.", "r²SCAN single point with band energies, 2 runs (10 atoms, 6×6×6 k-mesh, bands at 320 k-points): 6 to 7 s each on 16 vCPUs (Intel Xeon).", "BoltzTraP2, band interpolation and Boltzmann transport (10 atoms, 2 bands, 173 irreducible k-points): 11 s on 4 vCPUs (AMD EPYC).", "Together these used 6.5 vCPU-minutes."]}}